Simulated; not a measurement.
{"formula": "C18H18O4S2", "space_group": "C2", "property": "orbital make-up of the electronic states", "method": {"name": "r²SCAN+rVV10, with Löwdin's projections of the states", "program": "our DFT code", "known_error": "In our tests on 61 crystals, our DFT code and VASP agreed within 0.05 eV on a centre and 1 point on a share nine times in ten, but another choice of orbitals often changes a share by 10 to 60% of itself, and typically moves a centre by 0.1 eV, or by 0.3 for an early metal's d and 0.7 for a metal's p."}, "notes": ["Our DFT code projects the states on free atoms' orbitals, made orthogonal by Löwdin's method, and our own script averages over energy, so counts and shares are approximate.", "A shell's centre is the mean energy of the middle 80% of its filled states, over all its element's atoms, and its marks are the means around their 10% and 90% points. Its count includes its share of the bonds, so a formally empty shell has one too.", "Energies are from the valence-band top, and states are counted down to −12 eV. A shell may have gaps between its marks, so its centre is a mean and needn't be a level. Weight in a distant band can pull a mark far out, and the centre too.", "The shares of the highest filled and the lowest empty state are means over any states that are degenerate with them. Those within 0.3 eV can differ, since a flatter band nearby can outweigh that state.", "The rest of the states lies in shells that aren't named, such as most elements' outer s, or in no orbital, as between the atoms.", "The remaining notes are on the crystal's structure and ground state.", "In a crystal of molecules, the gap in r²SCAN+rVV10 was typically 35 to 45% narrower than by G₀W₀ in our tests."], "caution": "Some of these results are doubtful; see the notes after them.", "structure": {"cell": {"a": 14.954, "b": 5.077, "c": 12.361, "beta": 121.04}, "sites": [["C", "4c", 0.0437, 0, 0.2656], ["C", "4c", 0.0586, 0.2591, 0.5274], ["C", "4c", 0.0747, 0.1845, 0.2091], ["C", "4c", 0.1171, 0.8212, 0.3498], ["C", "4c", 0.1496, 0.7259, 0.0189], ["C", "4c", 0.1776, 0.1947, 0.2355], ["C", "4c", 0.2063, 0.3886, 0.1701], ["C", "4c", 0.2195, 0.827, 0.3777], ["C", "4c", 0.2473, 0.5138, 0.6778], ["H", "4c", 0.0362, 0.9943, 0.7555], ["H", "4c", 0.0194, 0.3255, 0.1425], ["H", "4c", 0.0758, 0.2831, 0.4523], ["H", "4c", 0.0904, 0.07, 0.5738], ["H", "4c", 0.0947, 0.6753, 0.3954], ["H", "4c", 0.0838, 0.8606, 0.9763], ["H", "4c", 0.156, 0.6237, 0.9456], ["H", "4c", 0.2223, 0.8293, 0.0812], ["H", "4c", 0.227, 0.182, 0.5571], ["O", "4c", 0.1265, 0.5412, 0.0894], ["O", "4c", 0.2065, 0.908, 0.8144], ["S", "4c", 0.1173, 0.5234, 0.642]], "relaxed_in": "r²SCAN+rVV10", "starting_structure": "a measured one from the Crystallography Open Database"}, "values": {"filled_shells": {"C 2p": {"electrons_per_atom": 2.7, "centre_eV": -5.32, "lower_mark_eV": -9.5, "upper_mark_eV": -1.8}, "H 1s": {"electrons_per_atom": 0.7, "centre_eV": -5.87, "lower_mark_eV": -10.1, "upper_mark_eV": -3.1}, "O 2p": {"electrons_per_atom": 4.4, "centre_eV": -4.37, "lower_mark_eV": -8.0, "upper_mark_eV": -1.5}, "S 3p": {"electrons_per_atom": 3.9, "centre_eV": -2.85, "lower_mark_eV": -7.0, "upper_mark_eV": -0.2}}, "shares_within_0.3_eV_of_the_valence_band_top_percent": {"S 3p": 57, "C 2p": 37, "H 1s": 3, "O 2p": 2, "the rest": 1}, "shares_within_0.3_eV_of_the_conduction_band_bottom_percent": {"C 2p": 77, "O 2p": 16, "S 3p": 2, "H 1s": 1, "the rest": 4}, "shares_of_the_highest_filled_state_percent": {"S 3p": 59, "C 2p": 35, "O 2p": 3, "H 1s": 3, "the rest": 1}, "shares_of_the_lowest_empty_state_percent": {"C 2p": 77, "O 2p": 16, "H 1s": 1, "the rest": 5}}, "ground_state": {"method": "r²SCAN+rVV10", "program": "our DFT code", "energy_above_hull_meV_per_atom": 179, "magnetic_order": "none"}, "notes_on_the_results": {"notes": ["What a shell has below the lowest energy that is counted, as in the 2s bands of N, O and F, is left out, so its count can be short. That limit may run through a band here, so the marks and centres of H 1s may depend on it.", "The remaining notes are on the crystal's structure and ground state.", "Its volume ends 8% smaller than in the measured structure from which it began. The calculation leaves out thermal and zero-point expansion."]}, "run_times": {"this_property": ["Our DFT code, r²SCAN+rVV10 single point with density of states (42 atoms, 6×6×6 k-mesh, 12×12×12 k-mesh for the density of states): 5.5 min on 16 vCPUs (AMD EPYC)."]}}